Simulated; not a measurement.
{"formula": "TeSe2", "space_group": "C2", "property": "piezoelectric response", "method": {"name": "r²SCAN+rVV10, from the Berry phases and stresses of strained cells, the Born charges and the vibrations at Γ, at 0 K, with the response to a field in r²SCAN", "program": "dft", "known_error": "In our tests of r²SCAN on three crystals like wurtzite, d₃₃ was 2 to 20% from the measured one, and a soft crystal's coefficients, or those whose electrons' and atoms' parts largely cancel, can be much further off."}, "notes": ["The coefficients are the independent ones of one domain, in Voigt's notation, with x along a and y in the plane of a and b. e is for a held strain, and d for a free crystal. Both change sign in the inverted crystal.", "The values leave out spin–orbit coupling.", "The remaining notes are on the crystal's structure and ground state.", "Without spin–orbit coupling, a narrow gap in r²SCAN+rVV10 of a compound of Sb, Te, Hg or Tl can be too wide as well as too narrow."], "values": {"largest_longitudinal_e_C_per_m2": 1.63, "largest_longitudinal_d_pC_per_N": 101, "largest_shear_d_pC_per_N": 154, "size_of_hydrostatic_d_pC_per_N": 28.3, "largest_longitudinal_g_mV_m_per_N": 286, "largest_thickness_coupling_k2_percent": 36.3, "largest_shear_thickness_coupling_k2_percent": 38.5, "largest_clamped_film_e31f_C_per_m2": 1.36, "largest_harvesting_figure_GPa": 9.4, "e_C_per_m2": {"e14": 0.02, "e16": 0.52, "e21": 0.42, "e22": -1.63, "e23": -0.37, "e25": 0.34, "e34": -0.22, "e36": 0.19}, "d_pC_per_N": {"d14": 38.0, "d16": 90.1, "d21": 70.9, "d22": -101, "d23": 1.5, "d25": -39.2, "d34": -0.7, "d36": 17.1}, "elastic_constants_GPa": {"C11": 23.7, "C12": 10.2, "C13": 24.1, "C22": 26.9, "C23": 20.8, "C33": 80.1, "C44": 28.8, "C55": 25.3, "C66": 10.8, "C15": 6.9, "C25": -8.4, "C35": 2.7, "C46": -11.9}}, "structure": {"cell": {"a": 7.601, "b": 4.257, "c": 5.345, "beta": 91.11}, "sites": [["Te", "2a", 0, 0, 0], ["Se", "4c", 0.1157, 0.6172, 0.6599]], "relaxed_in": "r²SCAN+rVV10", "starting_structure": "a calculated one from the Alexandria database"}, "ground_state": {"method": "r²SCAN+rVV10", "program": "dft", "energy_above_hull_meV_per_atom": 0, "magnetic_order": "none"}, "notes_on_the_results": {"notes": ["The longitudinal e is largest in size along b, at −1.63 C/m². Of that, −0.53 comes from the electrons with the atoms held, and −1.10 from the atoms' shifts, to which the vibration at 112 cm⁻¹ (58% Se and 42% Te, by kinetic energy) gives −0.97.", "A plate's most nearly longitudinal thickness vibration has a coupling k² of up to 36.3%, with the plate's normal along b. Along it, the static permittivity with the cell held is 19.5, and the stiffness against stretching is 27 GPa. A shear thickness vibration's k² is up to 38.5%, with the normal along (x, y, z) = (−0.60, 0.78, 0.17). Its motion is along (x, y, z) = (0.80, 0.59, −0.15), with an e of 0.75 C/m² in size and a stiffness at zero field of 5.7 GPa. The static permittivity along that normal is 17.7.", "In a film that its substrate holds in the plane, the transverse coefficient e₃₁,f, which is the charge on its faces for a stretch in the plane, is up to 1.36 C/m² in size, with the film's normal along (x, y, z) = (−0.64, −0.64, 0.43). With that normal, e₃₁,f is +1.35 C/m² for a stretch along (x, y, z) = (−0.42, 0.76, 0.50), against −0.01 for one across that. Of the +1.35, +0.53 comes from the electrons with the atoms held, and +0.82 from the atoms' shifts, to which the vibration at 112 cm⁻¹ (58% Se and 42% Te, by kinetic energy) gives +0.74. The harvesting figure e₃₁,f²/ε is up to 9.4 GPa, with the normal along (x, y, z) = (−0.68, 0.61, 0.40), where e₃₁,f is 1.33 C/m² in size and the film's relative permittivity is 21.3.", "In size, the largest longitudinal d is 101 pC/N, along b. The largest voltage coefficient g of a plate with electrodes on its faces, which is d over the free crystal's permittivity, both along its normal, is 286 mV m/N, along b. The largest shear coefficient of any cut is 154 pC/N in size, with the field along (x, y, z) = (−0.52, 0.85, 0.11), and the shear in a plane that contains the field. The hydrostatic coefficient, which is the polarisation that an equal pressure on all sides gives, is 28.3 pC/N in size. For a field along the polar axis, in whichever sense gives the larger result, the least of the three principal strain coefficients is −76.1 pC/N.", "The remaining notes are on the crystal's structure and ground state.", "The crystal's relaxation began in space group P1 with 6 atoms in the primitive cell, and ended within 0.03 Å of the higher symmetry of space group C2."]}, "run_times": {"this_property": ["r²SCAN+rVV10 finite-difference Γ-point phonons with their ground state (3 atoms, 240 k-points): 11 s on 16 vCPUs (AMD EPYC).", "r²SCAN DFPT permittivity and Born charges with their ground state (3 atoms, 240 k-points, further k-points of its own for the field's response): 25 s on 16 vCPUs (AMD EPYC).", "r²SCAN+rVV10 single point with Berry-phase polarisation, 5 runs (3 atoms, 1,089 k-points): 20 to 51 s each on 4 vCPUs, summing to 2.9 min.", "r²SCAN+rVV10 single point with Berry-phase polarisation, 4 runs (3 atoms, 1,089 k-points): 12 to 26 s each on 16 vCPUs, summing to 63 s.", "Together these used 38 vCPU-minutes."]}}